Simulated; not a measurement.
{"formula": "KInW2O8", "space_group": "P-3m1", "property": "band gap under pressure", "method": {"name": "r²SCAN, from cells of slightly less and more volume with the shape and atoms relaxed, at 0 K", "program": "dft", "known_error": "In our tests of r²SCAN on nine mostly stiff crystals without moments, the gap's dE/d ln V was on average 1.0 eV from the measured one and its dE/dP 7 meV per GPa, though a soft crystal's error per GPa can be many times that."}, "notes": ["The slopes leave out spin–orbit coupling, which can change them.", "The remaining notes are on the crystal's structure and ground state.", "A real form can lie above another if it is made at high pressure or temperature. DFT can also misrank two forms, as r²SCAN puts rutile above anatase, and hcp Co above bcc.", "In a wide-gap oxide of Ti, V, Nb, Ta, Mo or W, the gap in r²SCAN is typically 0 to 15% below the measured edge of absorption, by our tests."], "caution": "Some of these results are doubtful; see the notes after them.", "values": {"gap_slope_with_pressure_meV_per_GPa": 29.4, "gap_slope_with_log_volume_eV": -0.94, "least_direct_gap_slope_with_log_volume_eV": -1.18, "hydrostatic_bulk_modulus_GPa": 32.2}, "structure": {"cell": {"a": 5.853, "c": 7.198}, "sites": [["K", "1a", 0, 0, 0], ["In", "1b", 0, 0, 0.5], ["W", "2d", "1/3", "2/3", 0.2409], ["O", "2d", "1/3", "2/3", 0.9996], ["O", "6i", 0.1659, 0.8341, 0.3187]], "relaxed_in": "r²SCAN", "starting_structure": "a measured one from the Crystallography Open Database"}, "ground_state": {"method": "r²SCAN", "program": "dft", "energy_above_hull_meV_per_atom": 34, "band_gap_eV": 5.2, "band_gap_with_spin_orbit_eV": 5.16, "magnetic_order": "none"}, "notes_on_the_results": {"notes": ["With 2% less and more volume (steps of 0.02 in ln V), and the shape and atoms relaxed, the pressure changes by +0.70 and −0.58 GPa, which is a bulk modulus of 32.2 GPa. Each 1% of volume changes a by 0.15% and c by 0.70%.", "The r²SCAN gap changes by +21 meV when squeezed and by −17 meV when stretched, so dE/d ln V is −0.94 eV and dE/dP is 29.4 meV per GPa.", "The least direct gap changes by +25 meV when squeezed and by −22 meV when stretched, so its dE/d ln V is −1.18 eV and its dE/dP is 36.6 meV per GPa.", "A slope of under 1 eV in the volume is within the method's error, so even its sign is unsure.", "The remaining notes are on the crystal's structure and ground state.", "The crystal's relaxation began in space group P-3c1 with 24 atoms in the primitive cell, and ended within 0.03 Å of the higher symmetry of space group P-3m1.", "The crystal lies 34 meV per atom above another structure of this formula, one built by analogy in space group C2/c."]}, "run_times": {"this_property": ["r²SCAN relaxation in a fixed cell, 5 runs (12 atoms, 243 k-points): from 3 s (1 step) to 9 s (4 steps) on 16 vCPUs, summing to 31 s.", "r²SCAN single point with band energies, 3 runs (12 atoms, 4×4×4 k-mesh, bands at 38 k-points): 10 s each on 4 vCPUs (Intel Xeon), summing to 30 s.", "Together these used 10 vCPU-minutes."]}}